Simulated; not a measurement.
{"formula": "Sc3CuGa3", "space_group": "C2/m", "property": "Bader charges", "method": {"name": "r²SCAN, with Bader's analysis of the density", "program": "our DFT code", "known_error": "In our tests on over 100 crystals, our DFT code's and VASP's mean charges of an element differed by 0.01 e in the median, and by about 0.3 e at most, in perchlorates, where our DFT code's match a calculation with all the electrons."}, "notes": ["Sites are numbered by element in the order of the structure's list, and are given only where an element's atoms differ by 0.05 e or more.", "A Bader charge is not an oxidation state: in a salt it's usually smaller, and in an alloy it also counts how the atoms share the space.", "Our own script averages the atoms' charges, and gives any maximum of the density on a bond between two like atoms of a non-metal or metalloid to those atoms.", "Electrons between the atoms, as in an electride, count as an atom's unless the density has a maximum there."], "values": {"mean_charges_e": {"Sc": 1.52, "Cu": -0.85, "Ga": -1.24}, "charges_of_unlike_sites_e": {"Ga1": -0.7, "Ga2": -1.54, "Ga3": -1.48}, "mean_basin_volumes_Å3": {"Sc": 12.4, "Cu": 18.2, "Ga": 24.6}}, "structure": {"cell": {"a": 10.003, "b": 4.116, "c": 13.31, "beta": 109.62}, "sites": [["Sc", "4i", 0.0359, 0, 0.3832], ["Sc", "4i", 0.1008, 0, 0.9218], ["Sc", "4i", 0.2364, 0, 0.2266], ["Cu", "4i", 0.2557, 0, 0.6074], ["Ga", "4i", 0.365, 0, 0.4542], ["Ga", "4i", 0.3845, 0, 0.9244], ["Ga", "4i", 0.4733, 0, 0.7659]], "relaxed_in": "r²SCAN", "starting_structure": "a calculated one from the Alexandria database"}, "ground_state": {"method": "r²SCAN", "program": "our DFT code", "energy_above_hull_meV_per_atom": 11, "magnetic_order": "none"}, "run_times": {"this_property": ["Our DFT code, r²SCAN single point with Bader charges (14 atoms, 400 k-points): 17 s on 16 vCPUs (AMD EPYC)."]}}